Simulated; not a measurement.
{"formula": "GaAlAs2", "space_group": "P-4m2", "property": "point defect", "of": {"defect": "As on Ga's site"}, "method": {"name": "HSE06 supercell at one k-point, with the atoms relaxed from where r²SCAN left them after a search in PBEsol, and corrected for its size, with r²SCAN's changes of energy in a larger supercell of 96 atoms", "program": "VASP 6.6.1, with our DFT code for the band gap and the permittivities, and pydefect 0.10.1 for the correction", "known_error": "This sort of defect wasn't checked systematically, but donors' levels deeper than 0.1 eV were 0.3 eV from measured ones on average, and anion vacancies' 0.5 eV; those tests had no larger supercell and no relaxation in the hybrid."}, "notes": ["Charges from +2 to −2 were calculated, in a supercell of 48 atoms whose images lie 10.6 Å apart. There, at one mean-value k-point, away from Γ, VASP relaxed 15 defect structures with PBEsol, and then, with r²SCAN, the best at each charge that the defect held. A relaxation stops, often at its first step in the second functional, once it is predicted to gain under 4 meV more in the first or 8 meV in the second, and that gain is counted. One that runs out of steps may have up to 50 meV left. The size correction (after Kumagai and Oba) uses a static permittivity of 11.7 to 11.8 by axis.", "Only the nearest neighbours are listed, so longer bonds may be left out.", "The remaining notes are on the crystal's structure and ground state.", "The gap in r²SCAN is typically 20 to 30% too narrow, by our tests."], "caution": "Some of these results are doubtful; see the notes after them.", "values": {"host_band_gap_eV": 1.84, "stable_charges": [2, 1, 0], "transition_levels": [{"charges": "+2/+1", "above_valence_band_eV": 0.53, "below_conduction_band_eV": 1.31}, {"charges": "+1/0", "above_valence_band_eV": 0.92, "below_conduction_band_eV": 0.92}], "capture_of_a_carrier": {"charge_before": 0, "captures": "hole", "zero_phonon_line_eV": 0.92, "relaxation_energy_eV": 0.15, "mean_phonon_energy_meV": 30, "huang_rhys_factor": 4.9, "classical_barrier_to_nonradiative_capture_eV": 1.03, "emission_peak_if_radiative_eV": 0.78, "emission_width_at_300_K_eV": 0.22}}, "structure": {"cell": {"a": 4.013, "c": 5.668}, "sites": [["Ga", "1a", 0, 0, 0], ["Al", "1c", 0.5, 0.5, 0.5], ["As", "2g", 0, 0.5, 0.2507]], "relaxed_in": "r²SCAN", "starting_structure": "an ordered model of a disordered alloy, made by putting other elements into a structure from the Materials Project or the Crystallography Open Database and relaxing it with the learned potential PET-OMat"}, "ground_state": {"method": "r²SCAN", "program": "our DFT code", "energy_above_hull_meV_per_atom": 4, "magnetic_order": "none"}, "notes_on_the_results": {"notes": ["VASP then relaxed the perfect cell and five of the defect's structures in HSE06, on the same lattice. The perfect cell's atoms hardly moved. The valence-band top is the perfect cell's highest level, moved by r²SCAN's step from its k-point to the true top, and the gap of 1.8 eV is HSE06's by our DFT code.", "With r²SCAN, VASP also relaxed the states that are stable or nearly so in a larger supercell, of 96 atoms whose images lie 13.9 Å apart, and corrected them likewise. That changed their energies by −0.02 eV at +2, −0.05 eV at +1, −0.11 eV at 0, −0.11 eV at −1 and −0.20 eV at −2. HSE06 wasn't run in that cell, and its energies at those charges are given the same changes.", "As the Fermi level rises through the gap, the defect's charge goes from +2 to +1, then 0. (+2/+1) lies 0.53 eV above the valence-band top and 1.31 eV below the conduction-band bottom. (+1/0) lies 0.92 eV above the valence-band top and 0.92 eV below the conduction-band bottom. No negative state was found to be stable in the gap (though the crossing (0/−1) lies only 0.18 eV inside the conduction band).", "Counting from the valence-band top, the study from r²SCAN's energies, in the same gap, has (+2/+1) at 0.38 eV; (+1/0) at 0.82 eV.", "At a charge of +2, it has 4 As at 2.47 Å, where Ga had 4 As at 2.46 Å. At a charge of +1, with one unpaired electron and 78% of the atoms' spin on five As, it has 4 As at 2.54 Å, where Ga had 4 As at 2.46 Å. At a charge of 0, it has 4 As at 2.57 to 2.60 Å, where Ga had 4 As at 2.46 Å.", "At a charge of −2 it can rearrange, but the best such structure that was found misses being stable by 0.29 eV where it comes nearest: it has 3 As at 2.55 to 2.58 Å, where Ga had 4 As at 2.46 Å, and lies 0.9 Å off the site.", "The defect's own relaxation in HSE06 gained 0.01 eV at +2, 0.00 eV at +1, 0.00 eV at 0, 0.01 eV at −1 and 0.01 eV at −2.", "At a charge of 0 the defect can capture a hole from the valence-band top, which frees 0.92 eV. The atoms then move, by 1.6 amu^½ Å in mass-weighted distance, and give 0.15 eV to phonons, so the emission peaks at 0.78 eV. Of that relaxation, 0.03 eV is the correction for the cell's size, mostly for the ions' polarisation beyond it. The motion and its forces are only those within the cell. By the forces that set off that motion, the phonons' mean energy is 30 meV, and so the Huang–Rhys factor is 4.9. That makes the band 0.16 eV wide at half its height in the cold, and 0.22 eV at 300 K. The two states' parabolas cross 1.0 eV up, which is the classical barrier to capture without light. Any error in HSE06's gap passes into these energies. Stiff modes rule the phonons' mean energy, so the Huang–Rhys factor is a lower bound. In our one test, HSE06 put the emission of C in GaN 0.6 eV too low.", "Another form of this crystal is 1 meV per atom lower, so this one may be unstable to a distortion that this supercell can't hold."]}, "run_times": {"this_property": ["Our DFT code, r²SCAN single point (4 atoms, 96 k-points): 5 s on 4 vCPUs (AMD EPYC).", "Our DFT code, HSE06 single point with band energies (4 atoms, 245 k-points, bands at 2 k-points): 21 s on 16 vCPUs (AMD EPYC).", "Our DFT code, r²SCAN single point with band energies (4 atoms, 245 k-points, bands at 4 k-points): 5 s on 4 vCPUs (AMD EPYC).", "Our DFT code, r²SCAN DFPT Γ-point phonons, permittivity and Born charges with their ground state (4 atoms, 150 k-points, 968-point k-mesh for the density and further k-points of its own for the field's response): 52 s on 4 vCPUs (AMD EPYC).", "pydefect, finite-size charge corrections, 24 runs: 2 to 3 s each on 4 vCPUs (AMD EPYC), summing to 51 s.", "Its runs, timed or not, include those on the perfect crystal, and the semilocal search for the defect's structures."]}}